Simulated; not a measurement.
{"formula": "LaCoSi3", "space_group": "I4mm", "property": "Bader charges", "method": {"name": "r²SCAN, with Bader's analysis of the density", "program": "our DFT code", "known_error": "In our tests on over 100 crystals, our DFT code's and VASP's mean charges of an element differed by 0.01 e in the median, and by about 0.3 e at most, in perchlorates, where our DFT code's match a calculation with all the electrons."}, "notes": ["Sites are numbered by element in the order of the structure's list, and are given only where an element's atoms differ by 0.05 e or more.", "A Bader charge is not an oxidation state: in a salt it's usually smaller, and in an alloy it also counts how the atoms share the space.", "Our own script averages the atoms' charges, and gives any maximum of the density on a bond between two like atoms of a non-metal or metalloid to those atoms.", "Electrons between the atoms, as in an electride, count as an atom's unless the density has a maximum there."], "structure": {"cell": {"a": 4.167, "c": 9.641}, "sites": [["La", "2a", 0, 0, 0], ["Co", "2a", 0, 0, 0.3428], ["Si", "2a", 0, 0, 0.5795], ["Si", "4b", 0, 0.5, 0.2434]], "relaxed_in": "r²SCAN", "starting_structure": "a calculated one from the Materials Project"}, "values": {"mean_charges_e": {"La": 1.48, "Co": -0.82, "Si": -0.22}, "charges_of_unlike_sites_e": {"Si1": -0.51, "Si2": -0.07}, "mean_basin_volumes_Å3": {"La": 19.6, "Co": 14.7, "Si": 16.5}}, "ground_state": {"method": "r²SCAN", "program": "our DFT code", "energy_above_hull_meV_per_atom": 0, "magnetic_order": "none"}, "run_times": {"this_property": ["Our DFT code, r²SCAN single point with Bader charges (5 atoms, 1,125 k-points): 14 s on 4 vCPUs (AMD EPYC)."]}}